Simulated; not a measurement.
{"layers_of": "SiH", "formula": "SiH", "series": "Only the coverage changes.", "face": "Ru(10-11)", "about": "Part of a network of reactions for the thermal atomic layer deposition of Ru on itself. The slab was cut from the crystal at rev-vdW-DF2's lattice (a = 2.711, c = 4.276 Å), and is 6.5 Å thick, with its lowest 50% of atoms held. In rev-vdW-DF2 its surface energy is 10% above that of the lowest face that was tried, (0001). In rev-vdW-DF2's tests of this slab with Cl, CO and an adatom, a finer k-mesh than the energies' moved an energy of adsorption by up to 0.02 eV (1.0%), a wider cell (where the site was the same) by 0.008 eV (0.4%), and more held layers by 0.09 eV (4.8%), where the percentages are of those energies' mean size.", "method": "Plane-wave PAW DFT in our DFT code. rev-vdW-DF2 made the structures and vibrations, from starts that learned potentials proposed, and r²SCAN+rVV10, optB88-vdW and RPBE are single points on those structures. optB88-vdW is close kin to rev-vdW-DF2, so their agreement shows little. RPBE has no dispersion, so it binds large fragments too weakly, to the slab and to each other. A star marks what is adsorbed. Energies are electronic, with no zero-point energy unless they say so. PET-MAD ran with D3 dispersion. The slab is Ru56, with its lowest 28 atoms held, in a cell of 0.93 nm² by 22.5 Å, with a dipole correction. Its k-mesh is 2×2 shifted for structures and 3×3 for energies, which are extrapolated from a Gaussian smearing of 0.2 eV. Each energy had a search for lower electronic states. rev-vdW-DF2's also tested for a magnet, and the other methods have spin only where it found one. Each layer is the lowest that was found with every copy whole and touching the slab, and with no atom of the slab over about 1.8 Å from its site. It has to repeat with the cell, so an order that doesn't fit is missed. Copies may not come within bonding distance, of about 1.25 single bonds, except by metal, Si or B atoms, or as bare P. Nothing here tests a layer against breaking up, or against a compound of the film.", "known_errors": ["Against 9 binding energies of H, O and small molecules on Ru, Rh and Ir, derived from measurements, the mean absolute error was 0.33 eV (29% of the mean size) in rev-vdW-DF2, 0.49 (43%) in r²SCAN+rVV10, 0.33 (29%) in optB88-vdW and 0.29 (25%) in RPBE. In rev-vdW-DF2, all of them were too strong. RPBE's error is mostly that of NH₃ and two alkanes, which it binds too weakly or not at all. In rev-vdW-DF2, 7 differences between them of over 0.2 eV (0.61 on average) were 25% off, and 100% had the right sign. So rev-vdW-DF2 missed our pass mark (0.2 eV and 25%, with differences under 50% off and 85% right in sign). Trends between faces are barely tested. No measured case had a halogen, a precursor or a large ligand, or was on Mo or a compound.", "Against the 7 densest layers seen in vacuum on Ru and Rh, the mean absolute error was 0.10 of a layer (17% of the mean size) in rev-vdW-DF2, 0.14 (23%) in r²SCAN+rVV10, 0.10 (17%) in optB88-vdW and 0.08 (14%) in RPBE. Ours end where one more molecule binds by under 30 kT, partly at assumed temperatures, and Cl's and Br's were 56% and 31% too dense in rev-vdW-DF2, though slow sticking may limit the measured ones. Against 2 measured falls of binding with coverage on Ru, the mean absolute error was 0.18 eV (41% of the mean size) in rev-vdW-DF2, 0.15 (34%) in r²SCAN+rVV10, 0.18 (40%) in optB88-vdW and 0.07 (16%) in RPBE. So rev-vdW-DF2 met our pass mark (20% in the layers, and 0.2 eV and 50% in the falls). No measured case was of a large ligand, or on Mo or a compound.", "For 42 random fragments and faces, a search twice as long from another seed differed by 0.010 eV a copy on average over 216 counts (4% of their mean change with coverage), and 0.24 at worst, where no atom of the slab had moved by over 0.8 Å. Where one had, it was 0.037 eV a copy on average over 69 counts (11% of their mean change with coverage), and 0.23 at worst.", "In 54 random cases with no spin in the narrower cells, VASP's r²SCAN+rVV10 gave the changes in a copy's mean energy with coverage within 0.011 eV of this program's on average (2.4% of their mean size), and 0.05 eV at worst."], "search": "At each count the learned potential PET-MAD began 64 to 96 relaxations, of ordered and random arrangements and of changes to the lowest. Another learned potential also ranked the lowest, with short anneals. DFT relaxed up to 4 of each count, and a lower one may exist.", "reaction": "SiH4(g) → SiH* + 1.5 H2(g)", "how_to_read": "A further copy's energy is the mean for those added since the row before. Structures have z from the clean slab's highest atom. Distances between copies leave out H. Only the last listed copy vibrates, with everything else still, and it needn't be a typical one.", "clean_face_in_rev-vdW-DF2": {"sides_Å": [[9.76, 0.0], [-4.88, 9.49]], "repeats_of_its_smallest_cell": 7, "work_function_eV": 5.2, "highest_atoms_Å": "Ru 1.23 8.14 -2.28; Ru 1.23 5.43 -2.28; Ru 6.10 6.79 -2.28; Ru 1.23 2.72 -2.28; Ru 6.10 4.07 -2.28; Ru 1.23 0.01 -2.28; Ru 6.10 1.36 -2.28; Ru 3.48 6.78 -1.94; Ru 3.48 4.07 -1.94; Ru -1.40 5.43 -1.94; Ru 3.48 1.36 -1.94; Ru -1.40 2.72 -1.94; Ru -1.40 8.14 -1.94; Ru 8.35 0.00 -1.94; Ru 0.13 6.78 -0.28; Ru 0.13 4.07 -0.28; Ru 5.01 5.43 -0.28; Ru 0.13 1.36 -0.29; Ru 5.01 2.72 -0.28; Ru 5.01 8.14 -0.29; Ru 5.01 0.01 -0.28; Ru 2.35 8.14 0.00; Ru 2.35 5.43 0.00; Ru -2.53 6.78 0.00; Ru 2.35 2.72 0.00; Ru 7.22 4.07 0.00; Ru 2.35 0.01 0.00; Ru 7.22 1.36 0.00"}, "layers": [{"copies": 1, "per_nm²": 1.1, "each_further_copy_eV": {"rev-vdW-DF2": -2.4, "r²SCAN+rVV10": -2.6, "optB88-vdW": -2.24, "RPBE": -1.97, "range": "0.63 eV, 27% of their mean size (0.36 eV without RPBE)", "signs": "agree"}, "in_rev-vdW-DF2": {"copies_by_their_bonds": {"Si to 4 Ru": 1}, "bonds_to_the_slab_Å": {"Si–Ru": "2.44 to 2.45"}, "mean_bader_charge_e": 0.35, "work_function_eV": 5.18, "largest_move_of_a_slab_atom_Å": 0.09, "the_last_copy's_wavenumbers_cm-1": "240 251 326 486 493 2076", "structure_Å": "Si 3.82 4.07 1.36; H 3.91 4.07 2.86"}}, {"copies": 4, "per_nm²": 4.3, "each_further_copy_eV": {"rev-vdW-DF2": -2.33, "r²SCAN+rVV10": -2.53, "optB88-vdW": -2.16, "RPBE": -1.88, "range": "0.65 eV, 29% of their mean size (0.37 eV without RPBE)", "signs": "agree"}, "mean_of_all_copies_eV": {"rev-vdW-DF2": -2.35, "r²SCAN+rVV10": -2.54, "optB88-vdW": -2.18, "RPBE": -1.9}, "in_rev-vdW-DF2": {"copies_by_their_bonds": {"Si to 4 Ru": 4}, "bonds_to_the_slab_Å": {"Si–Ru": "2.42 to 2.48"}, "to_the_nearest_other_copy_Å": "2.85 to 5.03", "contacts_of_bonding_length_between_copies": {"Si–Si": 1}, "mean_bader_charge_e": 0.38, "work_function_eV": 5.05, "largest_move_of_a_slab_atom_Å": 0.1, "the_last_copy's_wavenumbers_cm-1": "228 254 332 509 541 2090", "structure_Å": "Si 3.86 4.06 1.36; H 3.96 4.07 2.86; Si 3.86 9.49 1.36; H 3.96 9.49 2.86; Si -1.00 8.20 1.39; H -0.87 8.22 2.88; Si -1.01 5.35 1.39; H -0.87 5.33 2.88"}}, {"copies": 7, "per_nm²": 7.6, "each_further_copy_eV": {"rev-vdW-DF2": -2.15, "r²SCAN+rVV10": -2.39, "optB88-vdW": -1.91, "RPBE": -1.72, "range": "0.67 eV, 33% of their mean size (0.48 eV without RPBE)", "signs": "agree"}, "mean_of_all_copies_eV": {"rev-vdW-DF2": -2.27, "r²SCAN+rVV10": -2.48, "optB88-vdW": -2.06, "RPBE": -1.83}, "in_rev-vdW-DF2": {"copies_by_their_bonds": {"Si to 4 Ru": 7}, "bonds_to_the_slab_Å": {"Si–Ru": "2.43 to 2.45"}, "to_the_nearest_other_copy_Å": "2.71", "contacts_of_bonding_length_between_copies": {"Si–Si": 7}, "mean_bader_charge_e": 0.41, "work_function_eV": 4.9, "largest_move_of_a_slab_atom_Å": 0.11, "the_last_copy's_wavenumbers_cm-1": "219 292 334 534 618 2092", "structure_Å": "Si 3.94 1.35 1.41; H 4.13 1.35 2.90; Si 3.94 6.77 1.41; H 4.13 6.77 2.90; Si 8.82 0.00 1.41; H 9.01 0.00 2.90; Si 3.94 4.06 1.41; H 4.13 4.06 2.90; Si -0.94 2.71 1.41; H -0.74 2.71 2.90; Si -0.94 5.42 1.41; H -0.75 5.42 2.90; Si -0.94 8.13 1.41; H -0.74 8.13 2.90"}}, {"copies": 8, "per_nm²": 8.6, "each_further_copy_eV": {"rev-vdW-DF2": -1.4, "r²SCAN+rVV10": -1.56, "optB88-vdW": -1.18, "RPBE": -0.9, "range": "0.66 eV, 52% of their mean size (0.38 eV without RPBE)", "signs": "agree"}, "mean_of_all_copies_eV": {"rev-vdW-DF2": -2.16, "r²SCAN+rVV10": -2.36, "optB88-vdW": -1.95, "RPBE": -1.71}, "in_rev-vdW-DF2": {"copies_by_their_bonds": {"Si to 4 Ru": 7, "Si to 3 Ru": 1}, "bonds_to_the_slab_Å": {"Si–Ru": "2.35 to 2.51"}, "to_the_nearest_other_copy_Å": "2.64 to 2.68", "contacts_of_bonding_length_between_copies": {"Si–Si": 8}, "mean_bader_charge_e": 0.44, "work_function_eV": 4.75, "largest_move_of_a_slab_atom_Å": 0.17, "the_last_copy_is_bonded": "Si to 4 Ru", "the_last_copy's_wavenumbers_cm-1": "231 308 340 550 637 2082", "structure_Å": "Si -1.09 8.09 1.43; H -0.90 8.10 2.92; Si 3.97 6.75 1.42; H 4.19 6.76 2.91; Si 3.93 4.07 1.43; H 4.11 4.07 2.92; Si 6.36 0.00 1.80; H 6.20 0.00 3.29; Si -0.95 5.41 1.43; H -0.77 5.41 2.92; Si 8.98 0.00 1.40; H 9.13 0.00 2.89; Si -0.91 2.73 1.42; H -0.69 2.72 2.91; Si 3.79 1.40 1.43; H 3.98 1.38 2.92"}}, {"copies": 9, "per_nm²": 9.7, "each_further_copy_eV": {"rev-vdW-DF2": -1.64, "r²SCAN+rVV10": -1.71, "optB88-vdW": -1.48, "RPBE": -1.01, "range": "0.70 eV, 48% of their mean size (0.23 eV without RPBE)", "signs": "agree"}, "mean_of_all_copies_eV": {"rev-vdW-DF2": -2.1, "r²SCAN+rVV10": -2.29, "optB88-vdW": -1.9, "RPBE": -1.63}, "in_rev-vdW-DF2": {"copies_by_their_bonds": {"Si to 4 Ru": 6, "Si to 3 Ru": 3}, "bonds_to_the_slab_Å": {"Si–Ru": "2.31 to 2.54"}, "to_the_nearest_other_copy_Å": "2.65 to 3.06", "contacts_of_bonding_length_between_copies": {"Si–Si": 6}, "mean_bader_charge_e": 0.47, "work_function_eV": 4.55, "largest_move_of_a_slab_atom_Å": 0.16, "the_last_copy_is_bonded": "Si to 3 Ru", "the_last_copy's_wavenumbers_cm-1": "223 233 408 527 549 2092", "structure_Å": "Si -1.10 2.57 1.44; H -0.91 2.63 2.93; Si 3.91 6.88 1.44; H 4.13 6.84 2.92; Si 4.10 4.10 1.42; H 4.22 4.09 2.92; Si 1.48 4.09 1.80; H 1.33 4.06 3.29; Si -1.06 8.08 1.46; H -0.90 8.10 2.95; Si 1.66 9.48 1.76; H 1.50 9.49 3.26; Si 3.84 1.38 1.46; H 4.05 1.39 2.94; Si -1.11 5.43 1.46; H -0.93 5.41 2.95; Si -4.25 9.49 1.60; H -4.52 9.47 3.08"}}, {"copies": 11, "per_nm²": 11.9, "each_further_copy_eV": {"rev-vdW-DF2": -1.08, "r²SCAN+rVV10": -1.26, "optB88-vdW": -0.8, "RPBE": -0.6, "range": "0.66 eV, 71% of their mean size (0.46 eV without RPBE)", "signs": "agree"}, "mean_of_all_copies_eV": {"rev-vdW-DF2": -1.91, "r²SCAN+rVV10": -2.1, "optB88-vdW": -1.7, "RPBE": -1.44}, "in_rev-vdW-DF2": {"copies_by_their_bonds": {"Si to 4 Ru": 6, "Si to 3 Ru": 5}, "bonds_to_the_slab_Å": {"Si–Ru": "2.27 to 2.54"}, "to_the_nearest_other_copy_Å": "2.48 to 2.97", "contacts_of_bonding_length_between_copies": {"Si–Si": 14}, "mean_bader_charge_e": 0.49, "work_function_eV": 4.26, "largest_move_of_a_slab_atom_Å": 0.3, "the_last_copy_is_bonded": "Si to 3 Ru", "the_last_copy's_wavenumbers_cm-1": "233 237 407 527 551 2083", "structure_Å": "Si -0.88 2.54 1.44; H -0.73 2.58 2.93; Si 3.76 6.96 1.45; H 3.94 6.92 2.94; Si 3.89 4.10 1.42; H 4.07 4.08 2.91; Si 1.44 4.09 1.80; H 1.30 4.06 3.29; Si 6.31 2.62 1.82; H 6.14 2.60 3.31; Si -1.06 8.12 1.46; H -0.91 8.11 2.95; Si 1.61 9.28 1.77; H 1.44 9.23 3.26; Si 3.72 1.33 1.47; H 3.92 1.34 2.96; Si -0.89 5.50 1.44; H -0.76 5.50 2.94; Si 6.30 5.62 1.80; H 6.15 5.67 3.29; Si -4.24 9.48 1.58; H -4.48 9.50 3.07"}}, {"copies": 14, "per_nm²": 15.1, "each_further_copy_eV": {"rev-vdW-DF2": -0.01, "r²SCAN+rVV10": -0.2, "optB88-vdW": 0.33, "RPBE": 0.43, "range": "0.63 eV, 260% of their mean size (0.53 eV without RPBE)", "signs": "differ"}, "mean_of_all_copies_eV": {"rev-vdW-DF2": -1.51, "r²SCAN+rVV10": -1.69, "optB88-vdW": -1.27, "RPBE": -1.04}, "in_rev-vdW-DF2": {"copies_by_their_bonds": {"Si to 4 Ru": 7, "Si to 3 Ru": 7}, "bonds_to_the_slab_Å": {"Si–Ru": "2.35 to 2.41"}, "to_the_nearest_other_copy_Å": "2.58", "contacts_of_bonding_length_between_copies": {"Si–Si": 35}, "mean_bader_charge_e": 0.5, "work_function_eV": 3.91, "largest_move_of_a_slab_atom_Å": 0.21, "the_last_copy_is_bonded": "Si to 3 Ru", "the_last_copy's_wavenumbers_cm-1": "291 295 358 585 601 2097", "structure_Å": "Si -0.96 2.72 1.43; H -0.87 2.71 2.93; Si 8.80 0.00 1.43; H 8.88 0.00 2.93; Si 3.92 6.78 1.43; H 4.00 6.78 2.93; Si 3.92 4.07 1.43; H 4.00 4.07 2.93; Si 3.92 1.36 1.43; H 4.00 1.36 2.93; Si -0.96 8.14 1.43; H -0.87 8.14 2.93; Si -0.96 5.43 1.43; H -0.87 5.43 2.93; Si 6.25 0.00 1.82; H 6.19 0.01 3.32; Si 1.37 6.78 1.82; H 1.31 6.78 3.32; Si 1.37 4.07 1.82; H 1.31 4.07 3.32; Si 1.37 1.36 1.82; H 1.31 1.36 3.32; Si -3.51 8.14 1.82; H -3.56 8.14 3.32; Si 6.25 5.43 1.82; H 6.19 5.43 3.32; Si 6.25 2.71 1.82; H 6.19 2.72 3.32"}}], "denser_layers": "With 15 copies PET-MAD's relaxations left no such layer: a copy rose out of contact with the slab (23 starts); a copy broke up (9 starts). DFT didn't try that count. So the last row is where the search ended, and a real layer may saturate before or after it.", "whether_the_methods_agree_on_further_copies": {"margin_eV": 0.05, "on_each_member's_sign": {"agree": 6, "disagree": 1}, "on_each_pair's_order": {"agree": 21, "disagree": 0}}, "run_times": ["a search for a fragment's layers with the learned potential PET-MAD (98 atoms): 1,537 s on 16 vCPUs (AMD EPYC).", "anneals by molecular dynamics, and relaxations with a learned potential, and not DFT, 7 runs (58 to 84 atoms): 77 to 163 s each on one shared H100.", "relaxations with a learned potential, and not DFT, 7 runs (58 to 84 atoms): 1 s each on one shared H100.", "rev-vdW-DF2 relaxation of a slab in our DFT code, 23 runs (56 to 84 atoms): 27 to 155 s each on 16 vCPUs (AMD EPYC, Intel Xeon).", "rev-vdW-DF2 single point on a slab in our DFT code, with a search for lower electronic states, 9 runs (56 to 84 atoms): 19 to 739 s each on 16 vCPUs (AMD EPYC, Intel Xeon).", "r²SCAN+rVV10 single point on a slab in our DFT code, with a search for lower electronic states, 8 runs (56 to 84 atoms): 111 to 357 s each on 16 vCPUs (AMD EPYC, Intel Xeon).", "optB88-vdW single point on a slab in our DFT code, with a search for lower electronic states, 8 runs (56 to 84 atoms): 35 to 102 s each on 16 vCPUs (AMD EPYC, Intel Xeon).", "RPBE single point on a slab in our DFT code, with a search for lower electronic states, 8 runs (56 to 84 atoms): 36 to 134 s each on 16 vCPUs (Intel Xeon).", "rev-vdW-DF2 force constants of an adsorbate by finite differences in our DFT code, 7 runs (58 to 84 atoms): 207 to 501 s each on 16 vCPUs (AMD EPYC, Intel Xeon)."]}